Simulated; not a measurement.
{"formula": "MgTi2O4", "space_group": "Imma", "property": "electric field gradients and quadrupole couplings", "method": {"name": "r²SCAN+U (U = 1.4 eV on Ti)", "program": "dft", "known_error": "In our tests on 74 crystals, none a known magnet or with a U, 83 quadrupole couplings lay typically 10% from the measured ones, but small ones can be far off, and in four salts with nearly degenerate d orbitals Fe's Mössbauer splittings were mostly 1.6 to 3 times too large."}, "notes": ["The gradients are for atoms at rest. Vzz is the tensor's principal value of largest size. A coupling is the size of eQVzz/h, for the isotope's tabulated quadrupole moment Q (Stone, IAEA, INDC(NDS)-0833, 2021). A site's number counts its element's sites in the structure's order.", "The remaining notes are on the crystal's structure and ground state.", "r²SCAN+U can choose the wrong magnetic order, or give one to a crystal that really has none.", "A U can give moments to a compound with one d electron that really has none, as it does the metal SrVO₃, and VO₂, whose ions really pair."], "caution": "Some of these results are doubtful; see the notes after them.", "structure": {"cell": {"a": 5.938, "b": 6.004, "c": 8.706}, "sites": [["Mg", "4a", 0, 0, 0], ["Ti", "4c", 0.25, 0.25, 0.25], ["Ti", "4e", 0, 0.25, 0.6215], ["O", "8h", 0, 0.0031, 0.2389], ["O", "8i", 0.2435, 0.25, 0.0207]], "relaxed_in": "r²SCAN+U (U = 1.4 eV on Ti)", "starting_structure": "a calculated one from the Materials Project"}, "values": {"sites": {"Mg": {"Vzz_1e21_V_per_m2": -0.31, "asymmetry": 0.85, "isotope": "25Mg", "quadrupole_coupling_size_MHz": 1.47, "highest_NQR_line_MHz": 0.4}, "Ti1": {"Vzz_1e21_V_per_m2": 4.56, "asymmetry": 0.04, "Vzz_axis": "at 17° to its shortest bond (to O)", "isotope": "49Ti", "quadrupole_coupling_size_MHz": 27.3, "highest_NQR_line_MHz": 5.84}, "Ti2": {"Vzz_1e21_V_per_m2": 5.3, "asymmetry": 0.19, "Vzz_axis": "along c", "isotope": "49Ti", "quadrupole_coupling_size_MHz": 31.6, "highest_NQR_line_MHz": 6.76}, "O1": {"Vzz_1e21_V_per_m2": 1.36, "asymmetry": 0.92, "isotope": "17O", "quadrupole_coupling_size_MHz": 0.843, "highest_NQR_line_MHz": 0.226}, "O2": {"Vzz_1e21_V_per_m2": -1.56, "asymmetry": 0.91, "isotope": "17O", "quadrupole_coupling_size_MHz": 0.968, "highest_NQR_line_MHz": 0.26}}}, "ground_state": {"method": "r²SCAN+U", "program": "dft", "energy_above_hull_meV_per_atom": 60, "magnetic_order": "antiferromagnetic"}, "notes_on_the_results": {"notes": ["The gradients are those of the magnetic state, whose order, uneven filling of the orbitals or slight distortion can give a site a gradient or an asymmetry that the structure's symmetry forbids. Where it makes a site's atoms differ, the largest is given. Vzz runs from −1.56 to −1.49 at O2. An NQR line leaves out the hyperfine field of that order, which would split it.", "Where the asymmetry is near 1, Vzz's sign and axis say little.", "The remaining notes are on the crystal's structure and ground state.", "The crystal lies 60 meV per atom above another structure of this formula, one from the Materials Project in space group P4_1.", "The electrons with a U may settle in several states, and this is the lowest that a search found in this cell."]}, "run_times": {"this_property": ["r²SCAN+U single point with electric field gradients (14 atoms, 245 k-points, spin-polarised): 36 s on 16 vCPUs (AMD EPYC)."]}}